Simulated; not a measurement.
{"formula": "LaRu4Sb12", "space_group": "Im-3", "property": "the elastic constants, and the bulk, shear and Young's moduli", "method": {"name": "small strains, starting from the crystal as relaxed in vdW-DF2", "program": "VASP 6.6.1", "run_in": "vdW-DF2", "as_run": ["VASP strained the relaxed crystal, in vdW-DF2."], "in_general": "The cell is strained slightly along each independent direction, its atoms are relaxed, and the elastic constants are read from the stresses, in the ground state's own method and magnetic order. The moduli are Hill's means for a dense polycrystal at 0 K. They say how a perfect crystal gives at first, and nothing of when it yields or breaks. Our DFT code, VASP or ABINIT gives the forces and stresses, and our own scripts fit the constants to them. Outside our DFT code they also relax the atoms, and they correct VASP's stress for its cutoff."}, "notes": ["VASP strained the relaxed crystal, in vdW-DF2."], "values": {"bulk_modulus_in_GPa": 68, "shear_modulus_in_GPa": 38, "Young's_modulus_in_GPa": 97}, "structure": {"cell": {"a": 9.733}, "sites": [["La", "2a", 0, 0, 0], ["Ru", "8c", 0.25, 0.25, 0.25], ["Sb", "24g", 0, 0.157, 0.3384]], "relaxed_in": "vdW-DF2", "starting_structure": "a calculated one from the Materials Project"}, "notes_on_the_results": {"notes": ["Elastic constants in GPa (atoms relaxed under strains of about 2%): C₁₁ = 138, C₁₂ = 33.2, C₄₄ = 31.2.", "A polycrystal, by Hill's mean: bulk modulus 68.1 GPa, shear modulus 38.4 GPa, Young's modulus 97.1 GPa, Poisson's ratio 0.26."]}, "run_times": {"this_calculation": ["The learned potential PET-OMat, finite-difference Hessian to precondition DFT's relaxation, 2 runs (17 atoms): 11 s each on 4 vCPUs (AMD EPYC).", "VASP, vdW-DF2 relaxation in a fixed cell for the elastic constants, 2 runs (17 atoms, 7×7×7 k-mesh): 53 min (4 steps) and 62 min (5 steps) on 32 vCPUs.", "Together these used 61 vCPU-hours."]}}